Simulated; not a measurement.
{"formula": "Ca2Pd4As3P", "space_group": "P-4m2", "property": "optical response and colour of a metal", "method": {"name": "r²SCAN", "program": "dft", "known_error": "In our tests on 21 metals, its reflectance near 633 nm missed the measured one by 4 percentage points in the median, but by 19 to 28 in copper, TiN and AuAl₂, and in an earlier test by 38 in VN."}, "notes": ["The spectrum is that of independent particles, without local fields or spin–orbit coupling. The free electrons' damping isn't calculated, but taken as 0.1 eV. The transitions between bands are smeared by 0.1 eV, and their lifetimes, which would smooth peaks and dips, are left out.", "A reflectance is a flat surface's at normal incidence, and the colour is that of its mirror reflection in daylight. They and ε are means over polarisations. The film is free-standing and has that mean ε, and the sunlight is AM1.5G. The sphere is far smaller than the wavelength, and a value for a range is a mean over photon energy. The dip is the lowest clear local minimum from 390 to 750 nm, and its place is only rough.", "The lowest plasmon is taken as the first energy at which ε₁ rises through zero with an ε₂ under 2, or under 5 if that zero is sharp. The strongest peak of energy loss can lie far higher. Over 8 eV ε₁ often grazes zero, so the plasmon can be many eV wide, and another zero could have counted. Its energy hasn't been tested against measurement."], "structure": {"cell": {"a": 4.331, "c": 9.964}, "sites": [["Ca", "2g", 0, 0.5, 0.2545], ["Pd", "1a", 0, 0, 0], ["Pd", "1b", 0.5, 0.5, 0], ["Pd", "2g", 0, 0.5, 0.6181], ["As", "1c", 0.5, 0.5, 0.5], ["As", "2g", 0, 0.5, 0.8637], ["P", "1d", 0, 0, 0.5]], "relaxed_in": "r²SCAN", "starting_structure": "a calculated one from the Alexandria database"}, "values": {"unscreened_plasma_energy_of_free_electrons_eV": 4.05, "least_unscreened_plasma_energy_over_polarisations_eV": 3.09, "polarisation_of_plasmon_and_onset": "across c", "lowest_plasmon_eV": 15.03, "interband_onset_eV": null, "reflectance_percent": {"450 nm": 29, "550 nm": 56, "633 nm": 66, "650 nm": 68}, "permittivity_at_633_nm": {"ε1": -8.7, "ε2": 9.3}, "dip_in_reflectance": {"wavelength_nm": 430, "reflectance_percent": 27}, "interband_ε2": {"0.5 eV": 60, "0.75 eV": 54, "1 eV": 36, "1.25 eV": 31, "1.5 eV": 22, "2 eV": 8.6, "3 eV": 6.2, "5 eV": 6.0}, "plasmonic_quality_−ε1/ε2_at_633_nm": 0.94, "colour_CIELAB": {"L*": 79, "a*": -1, "b*": 29, "C*": 29}, "sunlight_absorbed_by_an_opaque_piece_percent": 39, "daylight_through_a_10_nm_film_percent": 48, "width_of_hyperbolic_range_eV": 0.0, "absorption_of_a_small_sphere_in_water_um2_per_um3": {"400 to 700 nm": 31, "700 to 1350 nm": 4.8}, "mean_interband_ε2_from_800_to_2500_nm": 39}, "ground_state": {"method": "r²SCAN", "program": "dft", "energy_above_hull_meV_per_atom": 61, "magnetic_order": "none"}, "notes_on_the_results": {"notes": ["The free electrons' plasma energy is 4.05 eV (4.5 across c and 3.1 along c). The plasmon is given for light polarised across c, where the crystal conducts best. That polarisation's ε₁ first rises through zero at 2.58 eV, but with an ε₂ of 4.5 that is too damped to count as a plasmon. With such a loss a zero counts only if its width is under a fifth of its energy, and this one's width is 0.57 eV. The lowest zero that is sharp, or has little loss, is the plasmon at 15.03 eV. By axis, the lowest plasmons are: none under 8 eV (a zero at 2.58 eV is too damped) across c and 2.85 eV (a zero at 0.64 eV is too damped) along c.", "Up to 8 eV, the mean ε₂ of the transitions between bands has a local peak of 8.2 at 3.5 eV. For light polarised across c, the ε₂ of the transitions between bands is already over 1 at 0.3 eV, the lowest energy that is looked at, so no onset is given. A clear window, in which it stays under 1 just above the plasmon, is looked for only where the plasmon lies under 5 eV.", "Between 0.5 and 5 eV, a small sphere of it in water absorbs with its most prominent peak at 2.46 eV, where its cross-section for each volume is 48 μm² per μm³ and ε is −1.9 + 4.8i for the polarisation that absorbs most. The sphere's plasmon needs ε₁ near −3.5 and a small ε₂.", "From 6.59 eV to 7.01 eV, ε₁ is negative for one polarisation and positive for another, and that is the widest of several such stretches. But to count as hyperbolic it has to be larger in size than ε₂ in both, and no such range is 0.05 eV wide. Within that stretch it comes nearest at 6.84 eV, where ε is −0.37 + 5.5i across c and 0.53 + 5.5i along c."]}, "run_times": {"this_property": ["r²SCAN single point with independent-particle optics (10 atoms, 294 k-points, 147-point k-mesh for the optics, 158 bands, k·p interpolation between the k-points): 93 s on 4 vCPUs (AMD EPYC)."]}}